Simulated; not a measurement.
{"formula": "K5TlBr6", "space_group": "C2/m", "property": "spin–orbit splittings at the band edges", "method": {"name": "r²SCAN with spin–orbit coupling", "program": "dft", "known_error": "In our tests on 11 semiconductors with no atom heavier than tellurium, r²SCAN's split-off energies were typically 5% under the measured ones (in Carrier and Wei, arXiv:cond-mat/0403409), while its gaps are usually too narrow, and its spin splittings have had only one test against measurement (Sakano et al., arXiv:1205.3005)."}, "notes": ["The bands, and so the gap, were made self-consistent with spin–orbit coupling, with no atom moved.", "The crystal has an inversion, which with time reversal keeps every level twofold, so no band's spins are split.", "The ground state's gap with the coupling is from another run, whose band edges were sought in another way.", "Coordinates of k are in the reciprocal axes of the conventional cell.", "The remaining notes are on the crystal's structure and ground state.", "Without spin–orbit coupling, the gap in r²SCAN+rVV10 of a halide of Tl or Pb is typically about 10% too narrow.", "With spin–orbit coupling a gap in r²SCAN+rVV10 is usually too narrow, so it needn't be nearer the real one than the gap without."], "values": {"r²SCAN_gap_without_the_coupling_eV": 4.61, "r²SCAN_gap_with_the_coupling_eV": 4.24, "valence_top_at": "zone-boundary point k = (0, 0, 0.5)", "conduction_bottom_at": "zone-boundary point k = (0, 0, 0.5)", "valence_spin_splitting_meV": 0, "valence_spin_splitting_coefficient_α_eV_Å": 0, "conduction_spin_splitting_meV": 0, "conduction_spin_splitting_coefficient_α_eV_Å": 0}, "structure": {"cell": {"a": 8.028, "b": 13.898, "c": 8.022, "beta": 109.48}, "sites": [["K", "2a", 0, 0, 0], ["K", "4g", 0, 0.3353, 0], ["K", "4h", 0, 0.1671, 0.5], ["Tl", "2d", 0, 0.5, 0.5], ["Br", "4i", 0.2465, 0, 0.7512], ["Br", "8j", 0.2473, 0.1685, 0.2475]], "relaxed_in": "r²SCAN+rVV10", "starting_structure": "a calculated one from the Alexandria database"}, "ground_state": {"method": "r²SCAN+rVV10", "program": "dft", "energy_above_hull_meV_per_atom": 5, "magnetic_order": "none"}, "notes_on_the_results": {"notes": ["Without the coupling, the conduction edge at the zone-boundary point k = (0, 0, 0.5) has three levels within 723 meV. With it, the second pair of levels there lies 818 meV higher than the first, and the third 1.27 eV higher. The closest fit to one threefold level has a split-off energy of 861 meV. That doesn't count as a value, since levels so far apart may be unrelated, and fit by chance.", "Without the coupling, the valence edge isn't a threefold level that lies clear of the other bands, so it gets no split-off energy."]}, "run_times": {"this_property": ["r²SCAN single point, 2 runs (12 atoms): 10 s (3×3×3 k-mesh) and 24 s (96 k-points) on 4 vCPUs (Intel Xeon).", "r²SCAN single point with band energies (12 atoms, 3×3×3 k-mesh, bands at 77 k-points): 17 s on 16 vCPUs (Intel Xeon).", "r²SCAN single point with band energies (12 atoms, 3×3×3 k-mesh, bands at 26 k-points): 15 s on 4 vCPUs (Intel Xeon).", "r²SCAN+SOC single point with band energies (12 atoms, 3×3×3 k-mesh, with a search for the band edges over many further k-points): 18 s on 16 vCPUs (Intel Xeon).", "Together these used 13 vCPU-minutes."]}}